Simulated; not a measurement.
{"formula": "GeTeSe", "space_group": "Immm", "property": "band gap", "method": {"name": "HSE06, without phonons or spin–orbit coupling, but for the values that name the coupling", "program": "dft", "known_error": "In our tests HSE06 closed several narrow gaps, of up to 0.3 eV, and an optical one of 0.75 eV. A zero can also be false where the real crystal has a lower symmetry."}, "notes": ["The calculation keeps the crystal's symmetry, so it could miss a gap that needs orbitals or charges to order, or atoms to pair."], "values": {"band_gap_eV": 0.0, "band_gap_with_spin_orbit_eV": 0.0}, "structure": {"cell": {"a": 3.752, "b": 7.76, "c": 12.373}, "sites": [["Ge", "4i", 0, 0, 0.1351], ["Te", "4g", 0, 0.2572, 0], ["Se", "4j", 0.5, 0, 0.2585]], "relaxed_in": "r²SCAN+rVV10", "starting_structure": "a calculated one from the Alexandria database"}, "ground_state": {"method": "r²SCAN+rVV10", "program": "dft", "energy_above_hull_meV_per_atom": 65, "band_gap_eV": 0.0, "band_gap_with_spin_orbit_eV": 0.0, "magnetic_order": "none"}, "notes_on_the_results": {"notes": ["The valence and conduction bands overlap, by at least 0.32 eV.", "When HSE06 is made self-consistent with spin–orbit coupling, any gap is still under 0.05 eV."]}, "run_times": {"this_property": ["HSE06 single point with band energies (6 atoms, 128 k-points, bands at 7 k-points): 2.5 min on 16 vCPUs (AMD EPYC).", "HSE06+SOC single point (6 atoms, 128 k-points): 5.9 min on 16 vCPUs (AMD EPYC).", "Together these used 2.2 vCPU-hours."]}}